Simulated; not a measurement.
{"formula": "NbRhGe", "space_group": "Pnma", "property": "plasma frequency and Fermi velocity", "method": {"name": "r²SCAN", "program": "The DFT code and BoltzTraP2 26.3.1", "known_error": "In our tests on 28 metals, its plasma frequencies missed the measured ones by 13% in the median and were mostly too high, most of all in the magnets Fe and FeSn, at 1.7 and 2.6 times the measured."}, "notes": ["BoltzTraP2 interpolated the bands from 3400 irreducible k-points. The sums over the Fermi surface are at 300 K, without spin–orbit coupling. The plasma frequency is Drude's, unscreened. All electrons are taken to have one mean free path λ, which isn't calculated. Correlations that make electrons heavier are left out."], "structure": {"cell": {"a": 6.471, "b": 3.838, "c": 7.434}, "sites": [["Nb", "4c", 0.0275, 0.25, 0.1784], ["Rh", "4c", 0.1431, 0.25, 0.562], ["Ge", "4c", 0.261, 0.25, 0.8761]], "relaxed_in": "r²SCAN", "starting_structure": "a calculated one from the Materials Project"}, "values": {"plasma_frequency_eV": 1.61, "rms_fermi_velocity_1e5_m_per_s": 2.8, "resistivity_times_mean_free_path_1e-16_ohm_m2": 56.4, "lowest_plasma_frequency_eV": 1.43, "highest_plasma_frequency_eV": 1.77, "resistivity_times_mean_free_path_along_best_axis_1e-16_ohm_m2": 48.1, "resistivity_times_mean_free_path_along_worst_axis_1e-16_ohm_m2": 68.2}, "ground_state": {"method": "r²SCAN", "program": "dft", "energy_above_hull_meV_per_atom": 0, "magnetic_order": "none"}, "notes_on_the_results": {"notes": ["The plasma frequency is 1.77 eV along b, 1.59 along a and 1.43 along c, with a root mean square of 1.61.", "The resistivity times λ is 48.1 × 10⁻¹⁶ Ω m² along b, 56.2 along a and 68.2 along c, with a harmonic mean of 56.4."]}, "run_times": {"this_property": ["r²SCAN single point with band energies, 12 runs (12 atoms, 240 k-points): from 8 s (bands at 84 k-points) to 37 s (bands at 1,133 k-points) on 16 vCPUs (AMD EPYC), summing to 3.8 min.", "BoltzTraP2, band interpolation and Boltzmann transport, 4 runs (12 atoms): from 2 s (7 bands, 84 irreducible k-points) to 9 s (7 bands, 1,287 irreducible k-points) on 4 vCPUs (Intel Xeon), summing to 16 s.", "BoltzTraP2, band interpolation and Boltzmann transport (12 atoms, 7 bands, 3,400 irreducible k-points): 46 s on 32 vCPUs (AMD EPYC).", "Together these used 86 vCPU-minutes."]}}